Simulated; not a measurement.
{"formula": "Cs4RuO5", "space_group": "C2", "property": "relaxed structure and formation energy", "method": {"name": "r²SCAN", "program": "dft", "known_error": "On oxides and halides in our tests, it missed measured formation enthalpies by 0.07 eV per atom and volumes by 1% on average. Its competing phases and elements may have used any of our builds. Put on one zero, their energies agreed within 0.13 meV per atom in nine of ten, but about one magnetic run in fifty ended in another state."}, "notes": ["A learned potential took the relaxation's first steps, and DFT finished it. No distortion of lower symmetry was looked for, except any that an order of spins or orbitals brings, so the crystal may be unstable against one.", "The hull is built from a list of measured and predicted phases of these elements, in the same method. Most of those were relaxed by a learned potential and then loosely by DFT, which in a few left the potential's cell as it was.", "In our tests the cohesive energies of 22 transition metals missed by 0.4 eV per atom on average, and a compound carries its elements' errors in proportion.", "A label such as Cs1 counts that element's sites, in the structure's order.", "The formation energy is relative to bcc Cs, hcp Ru and O₂ molecules.", "Its gap is called direct or indirect in the zone of the magnetic cell, which is twice as large as the crystal's primitive cell and folds its bands.", "The calculation leaves out spin–orbit coupling, which is strong on Ru, and can change or remove the moments, and with them the order and any gap.", "r²SCAN can choose the wrong magnetic order, or give one to a crystal that really has none."], "caution": "Some of these results are doubtful; see the notes after them.", "values": {"formation_energy_eV_per_atom": -1.448, "energy_above_hull_meV_per_atom": 0, "cohesive_energy_eV_per_atom": 3.77, "band_gap_eV": 1.27, "gap_is_direct": false, "least_direct_gap_eV": 1.34, "density_g_per_cm3": 5.04, "volume_Å3_per_atom": 23.48, "magnetic_order": "antiferromagnetic", "kind_of_order_is_decided_in_this_method": true, "net_moment_μB_per_formula_unit": 0.0, "dimensions_of_bonding": 3, "is_polar": true, "nearest_neighbours_Å": {"Ru–O": 1.8, "Cs–O": 2.83}, "neighbours": {"Cs1": "6 O at 2.83 to 3.57 Å [1 more O at 3.81 Å]", "Cs2": "5 O at 2.87 to 3.20 Å", "Ru": "5 O (1 at 1.80, 2 at 1.81 and 2 at 1.96 Å) [RuO₅ trigonal bipyramid]", "O1": "1 Ru at 1.80 Å and 4 Cs (2 at 2.83 and 2 at 3.20 Å)", "O2": "1 Ru at 1.96 Å and 5 Cs at 2.88 to 3.20 Å", "O3": "1 Ru at 1.81 Å and 4 Cs (3 at 2.87 to 2.99 and 1 at 3.57 Å)"}, "shortest_distances_of_other_pairs_Å": {"Cs–Cs": 3.72, "Cs–Ru": 3.82}, "lowest_mixture_of_other_formulas": [{"formula": "Cs6Ru2O9", "space_group": "Pna2_1", "share_of_atoms": 0.85, "formation_energy_eV_per_atom": -1.492, "structure_is_by_analogy": true}, {"formula": "Cs2O", "space_group": "R-3m", "share_of_atoms": 0.15, "formation_energy_eV_per_atom": -1.115, "structure_is_from": "the Materials Project"}], "energy_above_that_mixture_meV_per_atom": -12}, "structure": {"cell": {"a": 11.812, "b": 6.277, "c": 8.133, "beta": 128.84}, "sites": [["Cs", "4c", 0.1167, 0, 0.8317], ["Cs", "4c", 0.194, 0.5409, 0.5924], ["Ru", "2a", 0, 0.5037, 0], ["O", "2a", 0, 0.2175, 0], ["O", "4c", 0.0701, 0.5021, 0.836], ["O", "4c", 0.1624, 0.6445, 0.212]], "relaxed_in": "r²SCAN", "before_relaxation": {"source": "a calculated one from the Alexandria database", "space_group": "I4", "cell": {"a": 8.954, "c": 6.068}, "sites": [["Cs", "8c", 0.112, 0.2971, 0], ["Ru", "2a", 0, 0, 0.4471], ["O", "2a", 0, 0, 0.1478], ["O", "8c", 0.0657, 0.2007, 0.5139]]}}, "notes_on_the_results": {"notes": ["The crystal's relaxation began in space group I4 with 10 atoms in the primitive cell, and didn't keep that symmetry.", "Learned potentials relaxed some other structures of this formula and put them higher, and DFT didn't calculate them, so one may still be lower. The nearest is in space group I4, and is estimated to lie about 35 meV per atom higher.", "The relaxed crystal is itself among the listed phases, one built by analogy with a form of Na₄NpO₅.", "Without a U, the gap in r²SCAN of a compound with moments on an open d shell can be several times too narrow."]}, "run_times": {"relaxation_and_ground_state": ["The learned potential PET-MAD, first guess at the structure, which DFT may not use (10 atoms): 12 s on 4 vCPUs (Intel Xeon).", "r²SCAN single point, 11 runs: from 10 s (10 atoms, 45 k-points, spin-polarised) to 36 s (20 atoms, 24 k-points, spin-polarised) on 4 vCPUs, summing to 3.7 min.", "r²SCAN single point, 12 runs (spin-polarised): from 8 s (20 atoms, 54 k-points, light settings) to 56 s (20 atoms, 96 k-points, light settings) on 16 vCPUs, summing to 4.6 min.", "r²SCAN relaxation, 7 runs: from 12 s (10 atoms, 180 k-points, 10 steps) to 44 s (20 atoms, 50 k-points, spin-polarised, 10 steps) on 16 vCPUs, summing to 2.8 min.", "r²SCAN single point with band energies, 2 runs (20 atoms, 80 k-points, spin-polarised): 43 s (bands at 60 k-points) and 44 s (bands at 64 k-points) on 16 vCPUs (AMD EPYC).", "Together these used 2.6 vCPU-hours."]}}